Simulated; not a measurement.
{"formula": "La2Sc4Sn3O2", "space_group": "I4/mmm", "property": "a calculation that gave no result", "of": {"calculation": "magnetocrystalline anisotropy", "settings": {"functional": "r2SCAN", "self-consistent": false}}, "method": {"name": "magnetocrystalline anisotropy, for the crystal as relaxed in r²SCAN", "program": "dft"}, "notes": ["The remaining notes are on the crystal's structure and ground state.", "r²SCAN can give a metal moments that are too large, or that the real one lacks, and can choose the wrong order."], "structure": {"cell": {"a": 4.447, "c": 25.079}, "sites": [["La", "4e", 0, 0, 0.3051], ["Sc", "8g", 0, 0.5, 0.0791], ["Sn", "2a", 0, 0, 0], ["Sn", "4e", 0, 0, 0.1646], ["O", "4e", 0, 0, 0.4134]], "relaxed_in": "r²SCAN", "starting_structure": "a calculated one from the Alexandria database"}, "ground_state": {"method": "r²SCAN", "program": "dft", "energy_above_hull_meV_per_atom": 56, "magnetic_order": "ferromagnetic", "kind_of_order_is_decided_in_this_method": false}, "notes_on_the_results": {"notes": ["The anisotropy is not settled, since the spins' response to spin–orbit coupling could not be solved."]}, "run_times": {"this_calculation": ["r²SCAN single point with force-theorem magnetic anisotropy, stopped by an error (11 atoms, 144 k-points, spin-polarised): 44 s on 16 vCPUs (AMD EPYC)."]}}